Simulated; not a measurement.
{"formula": "Ag2Se", "space_group": "Fm-3m", "property": "optical response and colour of a metal", "method": {"name": "r²SCAN", "program": "dft", "known_error": "In our tests on 21 metals, its reflectance near 633 nm missed the measured one by 4 percentage points in the median, but by 19 to 28 in copper, TiN and AuAl₂, and in an earlier test by 38 in VN."}, "notes": ["The spectrum is that of independent particles, without local fields or spin–orbit coupling. The free electrons' damping isn't calculated, but taken as 0.1 eV. The transitions between bands are smeared by 0.1 eV, and their lifetimes, which would smooth peaks and dips, are left out.", "A reflectance is a flat surface's at normal incidence, and the colour is that of its mirror reflection in daylight. They and ε are means over polarisations. The film is free-standing and has that mean ε, and the sunlight is AM1.5G. The sphere is far smaller than the wavelength, and a value for a range is a mean over photon energy. The dip is the lowest clear local minimum from 390 to 750 nm, and its place is only rough.", "r²SCAN puts the filled d bands of Ag too high, so any transitions from them begin too low, in a true metal by some tenths of an eV.", "The remaining notes are on the crystal's structure and ground state.", "r²SCAN puts Cu's and Ag's filled d levels too high, so such a compound's gap is typically 0.6 to 1.1 eV too narrow, and can close."], "caution": "Some of these results are doubtful; see the notes after them.", "values": {"unscreened_plasma_energy_of_free_electrons_eV": null, "lowest_plasmon_eV": null, "interband_onset_eV": null, "reflectance_percent": {"450 nm": 23, "550 nm": 26, "633 nm": 30, "650 nm": 31}, "permittivity_at_633_nm": {"ε1": 4.7, "ε2": 7.3}, "dip_in_reflectance": {"wavelength_nm": 420, "reflectance_percent": 23}, "interband_ε2": {"0.5 eV": 7.8, "0.75 eV": 6.8, "1 eV": 7.1, "1.25 eV": 9.7, "1.5 eV": 12, "2 eV": 7.0, "3 eV": 4.2, "5 eV": 7.3}, "colour_CIELAB": {"L*": 59, "a*": 3, "b*": 6, "C*": 6}, "sunlight_absorbed_by_an_opaque_piece_percent": 68, "daylight_through_a_10_nm_film_percent": 55, "absorption_of_a_small_sphere_in_water_um2_per_um3": {"400 to 700 nm": 13, "700 to 1350 nm": 5.5}, "mean_interband_ε2_from_800_to_2500_nm": 8.6}, "structure": {"cell": {"a": 6.392}, "sites": [["Ag", "8c", 0.25, 0.25, 0.25], ["Se", "4a", 0, 0, 0]], "relaxed_in": "r²SCAN", "starting_structure": "a calculated one from the Materials Project"}, "ground_state": {"method": "r²SCAN", "program": "dft", "energy_above_hull_meV_per_atom": 39, "magnetic_order": "none"}, "notes_on_the_results": {"notes": ["In this method it is a semimetal, whose few free carriers depend on how the Fermi level is smeared. Their plasma energy comes out about 0.2 eV, which is too rough to count as a value, and the plasmon gets none either.", "Up to 8 eV, the mean ε₂ of the transitions between bands has local peaks of 13 at 1.4 eV, 11 at 4.3 eV and 11 at 6.2 eV. It is already over 1 at 0.3 eV, the lowest energy that is looked at, so no onset is given.", "Between 0.5 and 5 eV, a small sphere of it in water absorbs with its most prominent peak at 2.40 eV, where its cross-section for each volume is 14 μm² per μm³ and ε is 4.8 + 5.3i. By 5 eV that cross-section has risen further, to 42. The sphere's plasmon needs ε₁ near −3.5 and a small ε₂.", "The remaining notes are on the crystal's structure and ground state.", "The crystal's relaxation began in space group I4/mmm with 3 atoms in the primitive cell, and ended within 0.03 Å of the higher symmetry of space group Fm-3m.", "The crystal lies 39 meV per atom above another structure of this formula, a measured one (COD 2230972) in space group P2_12_12_1."]}, "run_times": {"this_property": ["r²SCAN single point with independent-particle optics (3 atoms, 10×10×10 k-mesh, 48 bands, k·p interpolation between the k-points): 26 s on 4 vCPUs (Intel Xeon)."]}}